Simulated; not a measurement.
{"material": "A free film of monoclinic (P2₁/c) Hf0.5Zr0.5O2 with (010) faces, 7 layers of cations thick, at its crystal's own lattice, bare", "series": ["A free film of Hf0.5Zr0.5O2 with faces that come from the fluorite cube's {100}, 7 layers of cations thick, at its crystal's own lattice, bare. What changes is the phase and its face.", "A free film of monoclinic (P2₁/c) Hf0.5Zr0.5O2 with (010) faces, at its crystal's own lattice, bare. What changes is the thickness.", "A free film of a compound in the phase monoclinic (P2₁/c) with (010) faces, 7 layers of cations thick, at its crystal's own lattice, bare. What changes is the compound."], "method": "Plane-wave PAW DFT in VASP 6.6.1, with static nuclei and a 600 eV cutoff, on a neutral periodic film of Zr7Hf7O28 with 14 Å of vacuum and a dipole correction. It was cut from the crystal's r²SCAN+rVV10 structure (indexed on a cell of 5.107, 5.209 and 5.268 Å at 90.0°, 99.2° and 90.0°), with a face of 5.107 × 5.268 Å at 80.8°. Hf and Zr fill alternate planes, which cross the film. Energies are on a 2×2 k-mesh that is shifted off Γ. Levels are on a 2×2 one with Γ, which can miss a band's edge, and so are HSE06's energies, as differences from r²SCAN+rVV10's. One-shot HSE06 is HSE06's energy and levels on r²SCAN+rVV10's orbitals, without self-consistency. There is no vibrational energy, substrate or electrode. The learned potential PET-MAD, with an electrostatic term of ours, relaxed 346 arrangements of a face on 1 cut between the layers of cations, with the inside held, and then 10 whole films. It also relaxed 19 starts made from the forms that like films take at another thickness or strain, in a smaller cell or in a like compound, or from its own with Hf and Zr exchanged. With steps from PET-MAD, r²SCAN+rVV10 relaxed 1 structure. No larger cell was searched, and no other phase unless this film or a like one fell into it. Every atom was free, with no symmetry. The other functionals' values are single points on that structure and on its crystal's. By our own marks, a film keeps its phase if at most a twentieth of its middle layers' bonds break, as few are new, and as vectors they lie within 0.42 Å of the crystal's on average. A bond that moves by over 1.2 Å counts as broken.", "known_errors": ["r²SCAN+rVV10's bare surface energies, as means over Wulff shapes, against 17 measured on oxides, nearly all by calorimetry on powders: 28% off on average (our mark is 25%), and 7 are too large in size; the changes between them are 79% off (mark 50%), and 37 of 49 go the right way. This missed our marks. The measurements disagree too: monoclinic ZrO2 has 3.45 J/m² by its heat of solution (Radha et al., 2009), and 1.93 by that of adsorbing water (Drazin and Castro, 2015).", "r²SCAN+rVV10's shifts of the outer atoms, against 18 from diffraction on TiO2, Al2O3, MgO and ZnO: 64% off on average (our mark is 40%), and 12 are too large in size; 16 of 18 have the right sign. This missed our marks.", "The crystals' ionisation energies in HSE06, one-shot or self-consistent, against 9 from photoemission on oxides and GaN: 7% off on average (our mark is 10%), and 3 are too large in size; the changes between them are 71% off (mark 50%), and 24 of 27 go the right way. This missed our marks.", "A search with twice the effort, from another seed, found a lower form, by over 0.02 J/m², in 0 of 40 bare films that keep their phase. The largest gain was 0.00 J/m², or 0% of their mean surface energy.", "The records give the forms so found, but a film with no such start may have missed as much.", "In PBEsol, Quantum ESPRESSO's energies for each area differ from VASP's by 1.1% on average, in 82 of our bare films.", "On average over the 306 of our bare Hf0.5Zr0.5O2 films that had both, one-shot HSE06 differs from self-consistent HSE06 by 0.2% in the energy for each area, +0.05 eV (+0.6%) in the ionisation energy and +0.13 eV (+2.4%) in the gap."], "thickness_at_the_crystal's_density_nm": 1.82, "r²SCAN+rVV10_phase": "Of the 56 bonds that its middle has as cut, it has broken 2, and it has made 0 new. As vectors they lie 0.21 Å from the crystal's. The coordination there is 6.7. So it keeps its phase.", "energies": {"about": "The film's energy over that of its crystal, for the area of its two faces, so it's their mean.", "surface_energy_J_per_m2": {"r²SCAN+rVV10": 1.716, "r²SCAN": 1.495, "PBEsol": 1.423, "LDA": 1.672, "one-shot HSE06": 1.389, "HSE06": 1.388, "spread_as_percent_of_the_main_value": 19}, "the_compound's_usual_phase": "monoclinic (P2₁/c)", "the_film's_energy_over_that_phase's_crystal_meV_per_cation": {"r²SCAN+rVV10": 406.5, "r²SCAN": 354.1, "PBEsol": 337.0, "LDA": 396.1, "one-shot HSE06": 329.0, "HSE06": 328.8}}, "r²SCAN+rVV10_stress": {"about": "The film's stress beyond its crystal's, as the mean of its two faces. It's positive where a face would shrink, and x is along the cell's first axis.", "surface_stress_N_per_m": {"xx": 1.01, "yy": 4.79, "xy": 0.4}}, "levels_eV": {"the_top's_vacuum_over_the_bottom's": {"r²SCAN+rVV10": -0.02, "r²SCAN": -0.02, "PBEsol": -0.02, "LDA": -0.03, "HSE06": -0.03}, "about_the_edges": "Against the vacuum beside each face. The film's own edges are its last filled and first empty levels, wherever in the film they lie. The crystal's edges are those of the bulk, placed by the mean potential at the middle layers' cations, so they leave out surface states and confinement.", "the_film's_own_edges": {"r²SCAN+rVV10": {"top": {"ionisation_energy": 8.22, "electron_affinity": 4.14}, "bottom": {"ionisation_energy": 8.24, "electron_affinity": 4.16}, "gap": 4.08}, "one-shot HSE06": {"top": {"ionisation_energy": 8.97, "electron_affinity": 3.68}, "bottom": {"ionisation_energy": 8.99, "electron_affinity": 3.7}, "gap": 5.29}, "HSE06": {"top": {"ionisation_energy": 8.98, "electron_affinity": 3.78}, "bottom": {"ionisation_energy": 9.0, "electron_affinity": 3.8}, "gap": 5.2}}, "the_crystal's_edges": {"r²SCAN+rVV10": {"top": {"ionisation_energy": 8.15, "electron_affinity": 3.89}, "bottom": {"ionisation_energy": 8.18, "electron_affinity": 3.91}, "gap": 4.27}, "one-shot HSE06": {"top": {"ionisation_energy": 8.89, "electron_affinity": 3.44}, "bottom": {"ionisation_energy": 8.91, "electron_affinity": 3.46}, "gap": 5.45}, "HSE06": {"top": {"ionisation_energy": 8.89, "electron_affinity": 3.54}, "bottom": {"ionisation_energy": 8.92, "electron_affinity": 3.57}, "gap": 5.35}}}, "r²SCAN+rVV10_structure": {"about": "Coordinations are Hoppe's effective ones, with their weighted bond lengths. An anion's charge is Bader's, with its hydrogens'. A face's anions are those down to 1.2 Å under its outer layer of cations.", "space_group_within_0.05_A": "P1", "its_cut_leaves_two_like_faces": true, "the_crystal": {"coordination": 6.7, "bond_A": 2.134, "bader_charge_e": 2.66, "anions": ["4 O on 3 cations at 2.09 Å, -1.31 e", "4 O on 4 cations at 2.20 Å, -1.36 e"]}, "layers_of_cations_from_the_top": {"coordination": [5.3, 6.5, 6.6, 6.8, 6.6, 6.5, 5.2], "bond_A": [2.086, 2.137, 2.13, 2.134, 2.131, 2.136, 2.082], "bader_charge_e": [2.62, 2.65, 2.66, 2.66, 2.66, 2.65, 2.61]}, "spacings_between_them_A": [2.398, 2.642, 2.597, 2.596, 2.646, 2.395], "their_changes_from_the_crystal's_percent": [-7.9, 1.4, -0.3, -0.3, 1.6, -8.1], "each_face's_anions_and_any_foreign_ones_inside": {"top": ["2 O on 2 cations at 1.98 Å, -1.24 e", "2 O on 4 cations at 2.23 Å, -1.37 e"], "bottom": ["2 O on 2 cations at 1.98 Å, -1.24 e", "2 O on 4 cations at 2.22 Å, -1.37 e"]}, "cell_A": [[5.107, 0.0, 0.0], [0.842, 5.201, 0.0], [0.0, 0.0, 31.4]], "fractional_positions": {"O": "0.5055 0.0020 0.7769; 0.9963 0.5079 0.7763; 0.0029 0.9988 0.7182; 0.4981 0.5114 0.7169; 0.4941 0.0091 0.6946; 0.0044 0.4880 0.6921; 0.9028 0.8893 0.6376; 0.4591 0.4872 0.6301; 0.3918 0.9701 0.6162; 0.9291 0.3576 0.6109; 0.0671 0.6637 0.5562; 0.5612 0.9781 0.5412; 0.5484 0.4820 0.5410; 0.0723 0.1582 0.5266; 0.9326 0.8400 0.4723; 0.4505 0.5232 0.4590; 0.4389 0.0182 0.4590; 0.9287 0.3406 0.4430; 0.0624 0.6408 0.3874; 0.6165 0.0358 0.3852; 0.5383 0.5214 0.3698; 0.1064 0.1034 0.3613; 0.9945 0.5104 0.3073; 0.5136 0.9800 0.3059; 0.4990 0.4898 0.2830; 0.0035 0.9884 0.2814; 0.9983 0.4859 0.2234; 0.5038 0.9891 0.2231", "Zr": "0.2517 0.2561 0.7442; 0.7550 0.2465 0.6657; 0.2737 0.2803 0.5760; 0.7230 0.2101 0.4926; 0.2824 0.2908 0.4106; 0.7507 0.2298 0.3329; 0.2536 0.2387 0.2558", "Hf": "0.7487 0.7548 0.7421; 0.2518 0.7679 0.6678; 0.7165 0.7114 0.5892; 0.2773 0.7905 0.5072; 0.7260 0.7197 0.4239; 0.2443 0.7483 0.3330; 0.7513 0.7370 0.2576"}}, "run_times": ["a crystal's r²SCAN+rVV10 relaxation in VASP, with steps from PET-MAD, 5 runs (12 to 24 atoms): 246 to 776 s each on 16 vCPUs (AMD EPYC, Intel Xeon).", "a search of the faces with the learned potential PET-MAD, 2 runs (42 atoms): 190 to 269 s each on 16 vCPUs (AMD EPYC, Intel Xeon).", "a film's r²SCAN+rVV10 relaxation in VASP, with steps from PET-MAD (42 atoms): 548 s on 16 vCPUs (Intel Xeon).", "relaxations with the learned potential PET-MAD, 2 runs (42 atoms): 33 to 41 s each on 8 vCPUs (AMD EPYC).", "a film's single points in VASP, in r²SCAN+rVV10, r²SCAN, PBEsol and the LDA, with Bader's charges by critic2 (42 atoms): 650 s on 16 vCPUs (Intel Xeon).", "a film's one-shot HSE06 single point in VASP, after one in r²SCAN+rVV10 (42 atoms): 397 s on 16 vCPUs (AMD EPYC).", "a film's HSE06 single point in VASP, after one in r²SCAN+rVV10 (42 atoms): 2,328 s on 32 vCPUs (Intel Xeon).", "a crystal's single points in VASP, in r²SCAN+rVV10, r²SCAN, PBEsol and the LDA, with Bader's charges by critic2 (12 atoms): 145 s on 8 vCPUs (Intel Xeon).", "a crystal's one-shot HSE06 single point in VASP, after one in r²SCAN+rVV10, 2 runs (12 atoms): 94 to 210 s each on 8 vCPUs (AMD EPYC, Intel Xeon).", "a crystal's HSE06 single point in VASP, after one in r²SCAN+rVV10 (12 atoms): 1,157 s on 16 vCPUs (AMD EPYC).", "a crystal's single points in VASP, in r²SCAN+rVV10, r²SCAN, PBEsol and the LDA, with Bader's charges by critic2 (12 atoms): 322 s on 16 vCPUs (AMD EPYC).", "a crystal's HSE06 single point in VASP, after one in r²SCAN+rVV10 (12 atoms): 929 s on 32 vCPUs (AMD EPYC)."]}